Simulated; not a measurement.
{"formula": "Sr7Hf(BO3)6", "space_group": "R-3", "property": "point defect", "of": {"defect": "Sr on Hf's site"}, "method": {"name": "HSE06 supercell at one k-point, with the atoms held where r²SCAN left them after a search in PBEsol, and corrected for its size", "program": "VASP 6.6.1, with our DFT code for the band gap and the permittivities, and pydefect 0.10.1 for the correction", "known_error": "This sort of defect wasn't checked systematically, but donors' levels deeper than 0.1 eV were 0.3 eV from measured ones on average, and anion vacancies' 0.5 eV; it binds localised holes less deeply than our study in r²SCAN, by up to 2 eV in the widest gaps."}, "notes": ["Charges from +2 to −2 were calculated, in a supercell of 64 atoms whose images lie 9.6 Å apart. There, at one mean-value k-point, away from Γ, VASP relaxed 16 defect structures with PBEsol, and then, with r²SCAN, the best at each charge that the defect held. A relaxation stops, often at its first step in the second functional, once it is predicted to gain under 4 meV more in the first or 8 meV in the second, and that gain is counted. One that runs out of steps may have up to 50 meV left. The size correction (after Kumagai and Oba) uses a static permittivity of 10.5 to 11.1 by axis.", "Only the nearest neighbours are listed, so longer bonds may be left out.", "The remaining notes are on the crystal's structure and ground state.", "The gap in r²SCAN is typically 20 to 30% too narrow, by our tests."], "caution": "Some of these results are doubtful; see the notes after them.", "structure": {"cell": {"a": 12.497, "c": 9.413}, "sites": [["Sr", "3a", 0, 0, 0], ["Sr", "18f", 0.0406, 0.4628, 0.316], ["Hf", "3b", 0, 0, 0.5], ["B", "18f", 0.0553, 0.1988, 0.2429], ["O", "18f", 0.0067, 0.7428, 0.7992], ["O", "18f", 0.0399, 0.1561, 0.3844], ["O", "18f", 0.0475, 0.8669, 0.1581]], "relaxed_in": "r²SCAN", "starting_structure": "a calculated one from the Materials Cloud three-dimensional crystals database, as copied in the data set Massive Atomic Diversity"}, "values": {"host_band_gap_eV": 6.12, "stable_charges": [0, -1, -2], "further_charges_may_be_stable": true, "transition_levels": [{"charges": "0/-1", "above_valence_band_eV": null, "below_conduction_band_eV": null}, {"charges": "-1/-2", "above_valence_band_eV": 1.23, "below_conduction_band_eV": 4.9}]}, "ground_state": {"method": "r²SCAN", "program": "our DFT code", "energy_above_hull_meV_per_atom": 0, "magnetic_order": "none"}, "notes_on_the_results": {"notes": ["VASP then ran HSE06 on two of the defect's structures and on the perfect cell, with the atoms held. Those are the states that were stable in r²SCAN or might become so, and the hybrid hasn't tested any other charge. The valence-band top is the perfect cell's highest level, moved by r²SCAN's step from its k-point to the true top, and the gap of 6.1 eV is HSE06's by our DFT code. These values leave out spin–orbit coupling, which hardly changes the ground state's gap.", "As the Fermi level rises through the gap, the defect's charge goes from 0 to −1, then −2. (0/−1) isn't settled: at a charge of 0, a further hole may well be held like the one before it, but this method can't show by how much. (−1/−2) lies 1.23 eV above the valence-band top and 4.90 eV below the conduction-band bottom. It isn't known whether the defect can turn positive.", "Counting from the valence-band top, the study from r²SCAN's energies, in the same gap, has (0/−1) not settled; (−1/−2) at 2.10 eV. That study's energy at a charge of −1 isn't plain r²SCAN's, whose self-interaction tends to spread a carrier. The trapped hole's energy is taken from its orbital, as calculated in the same structure without that carrier.", "At a charge of −2, it has 6 O at 2.42 Å, where Hf had 6 O at 2.07 Å. At a charge of −1, with one unpaired electron and 85% of the atoms' spin on two O, it has 6 O at 2.39 to 2.52 Å, where Hf had 6 O at 2.07 Å.", "With self-interaction taken out, the study in r²SCAN traps a hole 2.10 eV from the valence-band top, at a charge of −1. Methods can differ by half an eV or more on such a carrier, even on one structure.", "HSE06 often makes so wide a gap too narrow, by a few tenths of an eV or, in the widest, by over 2 eV, so levels may lie further from one edge or both than is given, and one just inside the true gap may be missed."]}, "run_times": {"this_property": ["Our DFT code, HSE06 single point with band energies (32 atoms, 3×3×3 k-mesh, bands at 1 k-point): 1.9 min on 16 vCPUs (AMD EPYC).", "Our DFT code, r²SCAN single point with band energies (32 atoms, 54 k-points, bands at 4 k-points): 10 s on 16 vCPUs (AMD EPYC).", "Our DFT code, r²SCAN DFPT Γ-point phonons, permittivity and Born charges with their ground state (32 atoms, 3×3×3 k-mesh, further k-points of its own for the field's response): 76 s on 16 vCPUs (AMD EPYC).", "pydefect, finite-size charge corrections, 21 runs: 2 to 6 s each on 4 vCPUs (AMD EPYC), summing to 59 s.", "Its runs, timed or not, include those on the perfect crystal, and the semilocal search for the defect's structures."]}}